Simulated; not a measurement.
{"formula": "AgCuS", "space_group": "Cmcm", "property": "point defect", "of": {"defect": "Cd on Ag's site"}, "method": {"name": "HSE06 supercell at one k-point, with the atoms held where r²SCAN left them after a search in PBEsol, and corrected for its size", "program": "VASP 6.6.1, with our DFT code for the band gap and the permittivities, and pydefect 0.10.1 for the correction"}, "notes": ["Only the nearest neighbours are listed, so longer bonds may be left out.", "The remaining notes are on the crystal's structure and ground state.", "r²SCAN puts Cu's and Ag's filled d levels too high, so such a compound's gap is typically 0.6 to 1.1 eV too narrow, and can close."], "caution": "Some of these results are doubtful; see the notes after them.", "values": {"host_band_gap_eV": 1.02, "stable_charges": [1, 0, -1], "transition_levels": [{"charges": "+1/0", "above_valence_band_eV": 0.7, "below_conduction_band_eV": 0.33}, {"charges": "0/-1", "above_valence_band_eV": 0.72, "below_conduction_band_eV": 0.31}]}, "structure": {"cell": {"a": 3.93, "b": 6.767, "c": 8.273}, "sites": [["Ag", "4a", 0, 0, 0], ["Cu", "4c", 0, 0.4708, 0.25], ["S", "4c", 0, 0.8072, 0.25]], "relaxed_in": "r²SCAN", "starting_structure": "a measured one from the Crystallography Open Database"}, "ground_state": {"method": "r²SCAN", "program": "our DFT code", "energy_above_hull_meV_per_atom": 17, "magnetic_order": "none"}, "notes_on_the_results": {"notes": ["Charges from +1 to −1 were calculated, in a supercell of 48 atoms whose images lie 10.4 Å apart. There, at one mean-value k-point, away from Γ, VASP relaxed twelve defect structures with PBEsol, and then, with r²SCAN, the best at each charge that the defect held. A relaxation stops, often at its first step in the second functional, once it is predicted to gain under 4 meV more in the first or 8 meV in the second, and that gain is counted. One that runs out of steps may have up to 50 meV left. The size correction (after Kumagai and Oba) uses a static permittivity of 11.0 to 13.0 by axis, from our DFT code's perturbation theory with r²SCAN. That functional gives this crystal a direct gap of only 0.43 eV, so the permittivity is a rough one, from a coarse k-mesh that avoids the points of high symmetry.", "VASP then ran HSE06 on three of the defect's structures and on the perfect cell, with the atoms held. Those are the states that were stable in r²SCAN or might become so, and the hybrid hasn't tested any other charge. The valence-band top is the perfect cell's highest level, moved by r²SCAN's step from its k-point to the true top, and the gap of 1.0 eV is HSE06's by our DFT code.", "As the Fermi level rises through the gap, the defect's charge goes from +1 to 0, then −1. (+1/0) lies 0.70 eV above the valence-band top and 0.33 eV below the conduction-band bottom. (0/−1) lies 0.72 eV above the valence-band top and 0.31 eV below the conduction-band bottom.", "Counting from the valence-band top, the study from r²SCAN's energies, in the same gap, has (+1/0) at 0.74 eV; (0/−1) at 0.80 eV.", "At a charge of +1, it has 4 S at 2.52 to 3.03 Å and 3 Cu at 2.83 to 2.89 Å, where Ag had 2 S at 2.45 Å and 4 Cu at 2.86 Å (of which 2 Cu are now 3.08 to 3.19 Å away), and lies 0.8 Å off the site. At a charge of 0, with one unpaired electron and 43% of the atoms' spin on one Cd and two S, it has 2 Cu at 2.64 Å, 2 S at 2.66 Å and 1 Ag at 3.04 Å, where Ag had 2 S at 2.45 Å and 4 Cu at 2.86 Å (of which 2 Cu are now 3.30 to 3.33 Å away), and lies 0.6 Å off the site. At a charge of −1, it has 4 Cu at 2.68 to 3.24 Å, 2 S at 2.89 to 2.92 Å and 1 Ag at 2.97 Å, where Ag had 2 S at 2.45 Å and 4 Cu at 2.86 Å, and lies 0.4 Å off the site.", "At a charge of 0 and −1 at least one starting structure didn't settle, or rearranged the whole cell, and is left out.", "The charge 0 is stable by only 0.01 eV, which is within this method's error, so it may not be stable at all.", "Another form of this crystal is 1 meV per atom lower, so this one may be unstable to a distortion that this supercell can't hold.", "The remaining notes are on the crystal's structure and ground state.", "The crystal's relaxation began in space group Cmc2_1 with 6 atoms in the primitive cell, and ended within 0.03 Å of the higher symmetry of space group Cmcm."], "on_the_method": {"known_error": "Twenty donors' levels were 0.13 eV from measured ones on average, but the eight deeper than 0.1 eV were 0.3 off and the worst 1.2."}}, "run_times": {"this_property": ["Our DFT code, r²SCAN single point, 2 runs (6 atoms): 13 s (108 k-points) and 27 s (384 k-points) on 4 vCPUs (Intel Xeon).", "Our DFT code, HSE06 single point with band energies (6 atoms, 144 k-points, bands at 4 k-points): 51 s on 16 vCPUs (Intel Xeon).", "Our DFT code, r²SCAN single point with band energies (6 atoms, 180 k-points, bands at 4 k-points): 16 s on 4 vCPUs (Intel Xeon).", "Our DFT code, r²SCAN DFPT permittivity and Born charges with their ground state (6 atoms, 108 k-points): 10 min on 4 vCPUs (Intel Xeon).", "Our DFT code, r²SCAN DFPT Γ-point phonons with their ground state (6 atoms, 108 k-points): 4.6 min on 16 vCPUs (Intel Xeon).", "pydefect, finite-size charge corrections, 12 runs: 2 to 3 s each on 4 vCPUs (AMD EPYC), summing to 26 s.", "Its runs, timed or not, include those on the perfect crystal, and the semilocal search for the defect's structures."]}}